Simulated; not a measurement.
{"formula": "LuNpO4", "space_group": "P4/mmm", "property": "magnetic ground state among collinear orders", "method": {"name": "r²SCAN+U (U = 1 eV on Np)", "program": "dft", "known_error": "Our tests don't give its error for the magnetic order of a compound of Np or Pu, and it can choose the wrong order, or give one to a crystal that really has none."}, "notes": ["The moments are spins alone, and a site's is that within a sphere whose radius is about 0.4 of its atom's shortest bond.", "The values with spin–orbit coupling rest on a further run, with no atom moved and the spins started along c. All the others leave it out. A small change in an actinide's spin doesn't show that the coupling matters little.", "The moments on neptunium are the spins alone, without the orbital moment, which opposes the spin and is usually as large or larger. The real moments on neptunium, and their order, may be quite different, or they may vanish.", "With spin–orbit coupling a gap in r²SCAN+U is usually too narrow, so it needn't be nearer the real one than the gap without."], "caution": "Some of these results are doubtful; see the notes after them.", "values": {"magnetic_order": "ferromagnetic", "kind_of_order_is_decided_in_this_method": false, "net_moment_μB_per_formula_unit": 2.0, "magnetisation_T": 0.32, "site_moments_μB": {"Np": 1.91, "O": -0.04}, "with_spin_orbit": {"sizes_of_spin_moments_μB": {"Np": 1.78}, "net_spin_moment_μB_per_formula_unit": 1.89}, "without_it_on_the_same_k_points": {"sizes_of_spin_moments_μB": {"Np": 1.91}, "net_spin_moment_μB_per_formula_unit": 2.0}, "list_of_orders": [{"order": "parallel spins", "energy_meV_per_magnetic_atom": 0}, {"order": "spins opposed in none of the Np–Np pairs at 3.73 Å and 1/3 at 5.28 Å", "energy_meV_per_magnetic_atom": 0.3}, {"order": "spins opposed in 1/4 of the Np–Np pairs at 3.73 Å and 1/3 at 5.28 Å", "energy_meV_per_magnetic_atom": 11.7}, {"order": "spins opposed in half of the Np–Np pairs at 3.73 Å and all at 5.28 Å", "energy_meV_per_magnetic_atom": 21}, {"order": "spins opposed in all of the Np–Np pairs at 3.73 Å and none at 5.28 Å", "energy_meV_per_magnetic_atom": 43}]}, "structure": {"cell": {"a": 3.734, "c": 5.273}, "sites": [["Lu", "1a", 0, 0, 0], ["Np", "1d", 0.5, 0.5, 0.5], ["O", "4i", 0, 0.5, 0.2578]], "relaxed_in": "r²SCAN+U (U = 1 eV on Np)", "starting_structure": "a calculated one, made by putting other elements into a structure from the Materials Project or the Crystallography Open Database and relaxing it with the learned potential PET-OMat"}, "ground_state": {"method": "r²SCAN+U", "program": "dft", "energy_above_hull_meV_per_atom": 51}, "notes_on_the_results": {"notes": ["By their coarse meshes of k-points, the list's energies can be several meV off.", "The crystal lies 51 meV per atom above another structure of this formula, one built by analogy with a form of TlNpO₄, in space group C2/c.", "The magnetic order is undecided, since the lowest states are too close to rank with confidence. One of them has opposed spins and no net moment, and the values are for another.", "This is the lowest state found from eight collinear starts. The list's distances and energies, per Np, are from rougher runs with fewer k-points, on the structure relaxed from parallel spins. With the full k-points, and relaxed only where that promised a gain, the best other state lies 0.3 meV per Np higher. The gap depends on the order: in r²SCAN+U and on the same k-points, another state, with opposed spins and no net moment, has a gap that is 0.06 eV wider. The list leaves out further states, from +21 up.", "The electrons with a U may settle in several states, and this is the lowest that a search found in this cell."]}}